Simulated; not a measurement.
{"formula": "UCl3F", "space_group": "C2/m", "property": "effective masses", "method": {"name": "r²SCAN+rVV10 without spin–orbit coupling or phonons, as the bare bands' conductivity masses, averaged over each edge's carriers at 300 K", "program": "The DFT code and BoltzTraP2 26.3.1"}, "notes": ["A carrier's mass is the harmonic mean over directions.", "The distance to the next band is the least at one k-point, among the states within 0.1 eV of the edge.", "A density-of-states mass is that of one band with both spins which would hold as many carriers.", "The moments are held in their order, which a real crystal may have lost at 300 K. Another order, even of nearly the same energy, can halve or double a heavy mass.", "Values are capped at 50 mₑ. A heavier mass is only rough, and the interpolation's noise can make it far too light.", "In reality an actinide's 5f bands are much changed by spin–orbit coupling and by correlation, which are left out, so the figures for any edge that is made of them are only a rough guide.", "Coordinates of k are in the reciprocal axes of the conventional cell.", "The remaining notes are on the crystal's structure and ground state.", "A partly filled 5f shell has several states in r²SCAN, and a calculation can end in one that is up to 0.1 eV per atom above the lowest, with another gap and another ranking of the magnetic orders. In our tests against measurement, r²SCAN bound uranium's fluorides and chlorides too strongly, by 0.06 to 0.24 eV per atom, and most at its highest valences.", "The ground state's moments on uranium are the spins alone, without the orbital moments that spin–orbit coupling brings. The real moments on uranium, and their order, may be quite different, or they may vanish.", "r²SCAN puts the filled 5f levels of uranium too high and the empty ones too low, so the real gap may be much wider than r²SCAN's, as it was by 1.5 to 2 eV in our tests of three dioxides.", "With spin–orbit coupling a gap in r²SCAN+rVV10 is usually too narrow, so it needn't be nearer the real one than the gap without.", "r²SCAN+rVV10 can choose the wrong magnetic order, or give one to a crystal that really has none."], "caution": "Some of these results are doubtful; see the notes after them.", "values": {"electron_mass_mₑ": 9.0, "electron_masses_by_direction_mₑ": {"along b": 4.7, "along c": 9.1, "normal to the bc plane": "over 50"}, "electron_density_of_states_mass_mₑ": 10, "effective_density_of_conduction_states_at_300_K_per_cm3": 8e+20, "conduction_bottom_at": "zone-boundary point k = (0.5, 0.5, 0)", "distance_to_the_next_conduction_band_of_its_spin_eV": 0.0, "distance_to_the_conduction_bottom_of_the_other_spin_eV": 0.85, "hole_mass_mₑ": 18, "hole_masses_by_direction_mₑ": {"at 11° from the normal to the ab plane": 13, "along b": 17, "at 11° from a": 33}, "hole_density_of_states_mass_mₑ": 8.8, "effective_density_of_valence_states_at_300_K_per_cm3": 6.6e+20, "valence_top_at": "Γ", "distance_to_the_next_valence_band_of_its_spin_eV": 0.01, "distance_to_the_valence_top_of_the_other_spin_eV": 1.58}, "structure": {"cell": {"a": 10.646, "b": 8.345, "c": 7.591, "beta": 136.2}, "sites": [["U", "4i", 0.1282, 0, 0.3625], ["Cl", "4i", 0.2039, 0, 0.7777], ["Cl", "8j", 0.047, 0.3101, 0.3116], ["F", "4i", 0.1551, 0, 0.1063]], "relaxed_in": "r²SCAN+rVV10", "starting_structure": "a calculated one from the Alexandria database"}, "ground_state": {"method": "r²SCAN+rVV10", "program": "dft", "energy_above_hull_meV_per_atom": 23, "magnetic_order": "ferromagnetic", "kind_of_order_is_decided_in_this_method": false}, "notes_on_the_results": {"notes": ["Electrons, whose edge lies at the zone-boundary point k = (0.5, 0.5, 0): 4.70 mₑ along b, 9.12 along c and 93 normal to the bc plane, with a harmonic mean of 9.01. Their density-of-states mass, that of one band with both spins which would hold as many carriers as all their valleys do, is 10.0 mₑ. At the edge's own wavevector, the next band of its spin lies 0.17 eV higher. Among the states within 0.1 eV of the edge, that vertical distance falls to zero. The other spin's edge lies about 0.85 eV higher.", "HSE06 puts the conduction bottom at zone-boundary point k = (0, 0, 0.5), so the electrons' masses may differ from these.", "HSE06 puts the valence top at zone-boundary point k = (0.5, 0.5, −0.5), so the holes' masses may differ from these.", "The gap of these bands, 0.83 eV, is well under HSE06's, 3.09, so their edges may be other states than the real ones, or have other shapes.", "The remaining notes are on the crystal's structure and ground state.", "The crystal's relaxation moved far from the starting structure.", "The crystal's strongest bonds, judged by their lengths, formed layers before its relaxation, and now form a three-dimensional network.", "The magnetic order is undecided, since the lowest states are too close to rank with confidence.", "The gap depends on the order: in r²SCAN+rVV10 and on the same k-points, another state, with opposed spins and no net moment, has a gap that is 0.09 eV wider."], "on_the_method": {"known_error": "We have no test on magnets or on bands as narrow as its electrons' and holes', whose masses depend strongly on the functional, and whose real carriers often hop as small polarons."}}, "run_times": {"this_property": ["r²SCAN+rVV10 single point with band energies, 5 runs (10 atoms, 192 k-points, spin-polarised): from 10 s (bands at 68 k-points) to 42 s (bands at 320 k-points) on 16 vCPUs, summing to 1.7 min.", "BoltzTraP2, band interpolation and Boltzmann transport (10 atoms, 10 bands, 500 irreducible k-points): 10 s on 4 vCPUs (AMD EPYC).", "Together these used 28 vCPU-minutes."]}}